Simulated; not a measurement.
{"formula": "LiTl3F6", "space_group": "Fm-3m", "property": "spin–orbit splittings at the band edges", "method": {"name": "r²SCAN with spin–orbit coupling", "program": "dft", "known_error": "In our tests on 11 semiconductors with no atom heavier than tellurium, r²SCAN's split-off energies were typically 5% under the measured ones (in Carrier and Wei, arXiv:cond-mat/0403409), while its gaps are usually too narrow, and its spin splittings have had only one test against measurement (Sakano et al., arXiv:1205.3005)."}, "notes": ["The bands, and so the gap, were made self-consistent with spin–orbit coupling, with no atom moved.", "The crystal has an inversion, which with time reversal keeps every level twofold, so no band's spins are split.", "The remaining notes are on the crystal's structure and ground state.", "The gap of a halide in r²SCAN is typically 25 to 35% too narrow, by our tests."], "structure": {"cell": {"a": 8.49}, "sites": [["Li", "4a", 0, 0, 0], ["Tl", "4b", 0.5, 0.5, 0.5], ["Tl", "8c", 0.25, 0.25, 0.25], ["F", "24e", 0.244, 0, 0]], "relaxed_in": "r²SCAN", "starting_structure": "a calculated one from the Open Quantum Materials Database"}, "values": {"r²SCAN_gap_without_the_coupling_eV": 3.53, "r²SCAN_gap_with_the_coupling_eV": 3.48, "valence_top_at": "X", "conduction_bottom_at": "X", "valence_spin_splitting_meV": 0, "valence_spin_splitting_coefficient_α_eV_Å": 0, "conduction_spin_splitting_meV": 0, "conduction_spin_splitting_coefficient_α_eV_Å": 0}, "ground_state": {"method": "r²SCAN", "program": "dft", "energy_above_hull_meV_per_atom": 10, "magnetic_order": "none"}, "notes_on_the_results": {"notes": ["Without the coupling, neither edge is a threefold level that lies clear of the other bands, so no split-off energy is given.", "The remaining notes are on the crystal's structure and ground state.", "The crystal's relaxation began in space group I4/m with 10 atoms in the primitive cell, and ended within 0.03 Å of the higher symmetry of space group Fm-3m."]}, "run_times": {"this_property": ["r²SCAN+SOC single point with band energies (10 atoms, 4×4×4 k-mesh, with a search for the band edges over many further k-points): 11 s on 16 vCPUs (Intel Xeon)."]}}